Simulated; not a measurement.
{"series": "Exchange of OMe in Si(OMe)3Z with H2O, in the gas", "what_changes": "the ligand Z, which stays", "about": "These values are gathered from the members' own records, and the series may have further members that aren't given here. A pair of members is compared in the methods that have both. The methods disagree on it if two put it in opposite orders, each by more than any stated margin, and it's otherwise too close to tell if one is within that margin. Signs are counted likewise. A percentage is null where the mean size is within the margin. Agreement between methods doesn't show that they're right.", "quantities": [{"quantity": "the reaction's enthalpy at 298 K, in kJ/mol", "methods_and_checks": ["Single points, in Gaussian bases, on PBE0-D3(BJ) structures, with shared vibrational and spin–orbit terms. CCSD(T) is in a triple-zeta basis, with MP2's correction to quadruple zeta. A member may never have been made. The check that follows covers only the members that are marked as within it. On 30 measured exchange enthalpies (nearly all the mean, per ligand, of replacing all of a centre's halides, methyls or hydrides with HF or water), ωB97M-V is off by a mean of 5 kJ/mol (11%), and passes the marks that were set beforehand."], "members": [{"member": "SiMe(OMe)3 (Z = Me)", "ωB97M-V": 1.6, "PBE0-D3(BJ)": 0.8, "r²SCAN-D4": 0.6, "ωB97M(2)": 1.9, "CCSD(T)": 3.1}, {"member": "Si(nPr)(OMe)3 (Z = nPr, propyl)", "ωB97M-V": 1.4, "PBE0-D3(BJ)": 0.6, "r²SCAN-D4": 0.4, "ωB97M(2)": 1.8, "CCSD(T)": 3.0}, {"member": "SiPh(OMe)3 (Z = Ph)", "ωB97M-V": 3.8, "PBE0-D3(BJ)": 2.7, "r²SCAN-D4": 2.6, "ωB97M(2)": 4.2, "CCSD(T)": 5.1}, {"member": "Si(OMe)4 (Z = OMe, methoxo)", "ωB97M-V": 3.5, "PBE0-D3(BJ)": 2.4, "r²SCAN-D4": 2.3, "ωB97M(2)": 3.7, "CCSD(T)": 4.6}], "agreement": {"margin": 4.0, "all methods": {"on_each_member's_sign": {"agree": 0, "disagree": 0, "too_close_to_tell": 4}, "on_each_pair's_order": {"agree": 0, "disagree": 0, "too_close_to_tell": 6}}, "PBE0-D3(BJ) against ωB97M-V": {"on_each_member's_sign": {"agree": 0, "disagree": 0, "too_close_to_tell": 4}, "on_each_pair's_order": {"agree": 0, "disagree": 0, "too_close_to_tell": 6}, "mean_difference": -0.95, "mean_absolute_difference_as_percent_of_the_mean_size": null, "mean_absolute_difference_in_changes_between_members_as_percent_of_their_mean_size": null}, "r²SCAN-D4 against ωB97M-V": {"on_each_member's_sign": {"agree": 0, "disagree": 0, "too_close_to_tell": 4}, "on_each_pair's_order": {"agree": 0, "disagree": 0, "too_close_to_tell": 6}, "mean_difference": -1.1, "mean_absolute_difference_as_percent_of_the_mean_size": null, "mean_absolute_difference_in_changes_between_members_as_percent_of_their_mean_size": null}, "ωB97M(2) against ωB97M-V": {"on_each_member's_sign": {"agree": 0, "disagree": 0, "too_close_to_tell": 4}, "on_each_pair's_order": {"agree": 0, "disagree": 0, "too_close_to_tell": 6}, "mean_difference": 0.325, "mean_absolute_difference_as_percent_of_the_mean_size": null, "mean_absolute_difference_in_changes_between_members_as_percent_of_their_mean_size": null}, "CCSD(T) against ωB97M-V": {"on_each_member's_sign": {"agree": 0, "disagree": 0, "too_close_to_tell": 4}, "on_each_pair's_order": {"agree": 0, "disagree": 0, "too_close_to_tell": 6}, "mean_difference": 1.38, "mean_absolute_difference_as_percent_of_the_mean_size": null, "mean_absolute_difference_in_changes_between_members_as_percent_of_their_mean_size": null}}}, {"quantity": "the saddle point's enthalpy over the separate reactants at 298 K, in kJ/mol", "methods_and_checks": ["Single points, in Gaussian bases, on PBE0-D3(BJ) structures, with shared vibrational and spin–orbit terms. CCSD(T) is in a triple-zeta basis, with MP2's correction to quadruple zeta. A member may never have been made. The check that follows covers only the members that are marked as within it. A check on 9 measured activation energies (of β-hydride elimination from alkyls of B, Al and Ga, and of the decay of SiH4, Si2H6 and GeH4) missed its marks, as only 5 gave a saddle in PBE0. With ωB97M-V added for such saddles, 9 of the same cases give one, and ωB97M-V is off by a mean of 10 kJ/mol (6.3%), and most on Si2H6, whose saddle lies under its products. Its changes between like molecules are 83% off, and too few are clear for a verdict. Any complex of the two reactants isn't calculated here. Where a Lewis acid meets a base such as NH3 or H2O, the barrier from their complex can be higher by 100 kJ/mol or more."], "members": [{"member": "SiMe(OMe)3 (Z = Me)", "ωB97M-V": 92.4, "PBE0-D3(BJ)": 88.7, "r²SCAN-D4": 83.1, "ωB97M(2)": 96.5, "CCSD(T)": 98.7}, {"member": "Si(nPr)(OMe)3 (Z = nPr, propyl)", "ωB97M-V": 91.3, "PBE0-D3(BJ)": 88.4, "r²SCAN-D4": 82.9, "ωB97M(2)": 96.5, "CCSD(T)": 98.5}, {"member": "SiPh(OMe)3 (Z = Ph)", "ωB97M-V": 91.2, "PBE0-D3(BJ)": 87.7, "r²SCAN-D4": 82.2, "ωB97M(2)": 95.1, "CCSD(T)": 97.2}, {"member": "Si(OMe)4 (Z = OMe, methoxo)", "ωB97M-V": 86.7, "PBE0-D3(BJ)": 82.8, "r²SCAN-D4": 76.7, "ωB97M(2)": 90.7, "CCSD(T)": 93.0}], "agreement": {"margin": 4.0, "all methods": {"on_each_member's_sign": {"agree": 4, "disagree": 0}, "on_each_pair's_order": {"agree": 3, "disagree": 0, "too_close_to_tell": 3}}, "PBE0-D3(BJ) against ωB97M-V": {"on_each_member's_sign": {"agree": 4, "disagree": 0}, "on_each_pair's_order": {"agree": 3, "disagree": 0, "too_close_to_tell": 3}, "mean_difference": -3.5, "mean_absolute_difference_as_percent_of_the_mean_size": 3.9, "mean_absolute_difference_in_changes_between_members_as_percent_of_their_mean_size": null}, "r²SCAN-D4 against ωB97M-V": {"on_each_member's_sign": {"agree": 4, "disagree": 0}, "on_each_pair's_order": {"agree": 3, "disagree": 0, "too_close_to_tell": 3}, "mean_difference": -9.18, "mean_absolute_difference_as_percent_of_the_mean_size": 10.1, "mean_absolute_difference_in_changes_between_members_as_percent_of_their_mean_size": null}, "ωB97M(2) against ωB97M-V": {"on_each_member's_sign": {"agree": 4, "disagree": 0}, "on_each_pair's_order": {"agree": 3, "disagree": 0, "too_close_to_tell": 3}, "mean_difference": 4.3, "mean_absolute_difference_as_percent_of_the_mean_size": 4.8, "mean_absolute_difference_in_changes_between_members_as_percent_of_their_mean_size": null}, "CCSD(T) against ωB97M-V": {"on_each_member's_sign": {"agree": 4, "disagree": 0}, "on_each_pair's_order": {"agree": 3, "disagree": 0, "too_close_to_tell": 3}, "mean_difference": 6.45, "mean_absolute_difference_as_percent_of_the_mean_size": 7.1, "mean_absolute_difference_in_changes_between_members_as_percent_of_their_mean_size": null}}}]}